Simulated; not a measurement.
{"formula": "Sr2Pd3AuGa4", "space_group": "P-4m2", "property": "orbital make-up of the electronic states", "method": {"name": "r²SCAN, with Löwdin's projections of the states", "program": "our DFT code", "known_error": "In our tests on 61 crystals, our DFT code and VASP agreed within 0.05 eV on a centre and 1 point on a share nine times in ten, but another choice of orbitals often changes a share by 10 to 60% of itself, and typically moves a centre by 0.1 eV, or by 0.3 for an early metal's d and 0.7 for a metal's p."}, "notes": ["Our DFT code projects the states on free atoms' orbitals, made orthogonal by Löwdin's method, and our own script averages over energy, so counts and shares are approximate.", "A shell's centre is the mean energy of the middle 80% of its filled states, over all its element's atoms, and its marks are the means around their 10% and 90% points. Its count includes its share of the bonds, so a formally empty shell has one too.", "Energies are from the Fermi level, and states are counted down to −12 eV, or −17 for Ga 4s and Ga 4p. A shell may have gaps between its marks, so its centre is a mean and needn't be a level. Weight in a distant band can pull a mark far out, and the centre too.", "Densities of states are of both spins, and are converged to about 5%, except beside narrow peaks and in dips. Those at the Fermi level are averaged over about 0.1 eV, so beside a steep edge they take in its tail.", "The rest of the states lies in shells that aren't named, such as most elements' outer s, or in no orbital, as between the atoms. Most metals' empty p shells aren't projected on, so their neighbours' counts and shares take in part of that weight.", "The empty d shell of Sr is projected on for the shares, and not for the counts.", "The d shell of Sr is wide enough to take in part of the neighbours' states, so its weight at the Fermi level can be too high.", "These states are calculated without spin–orbit coupling, which would split Au 5d."], "values": {"filled_shells": {"Pd 4d": {"electrons_per_atom": 9.4, "centre_eV": -3.32, "lower_mark_eV": -4.6, "upper_mark_eV": -2.2}, "Au 5d": {"electrons_per_atom": 9.6, "centre_eV": -5.17, "lower_mark_eV": -6.2, "upper_mark_eV": -3.7}, "Ga 4s": {"electrons_per_atom": 1.4, "centre_eV": -6.39, "lower_mark_eV": -8.4, "upper_mark_eV": -1.4}, "Ga 4p": {"electrons_per_atom": 2.3, "centre_eV": -2.74, "lower_mark_eV": -6.1, "upper_mark_eV": -0.3}}, "states_at_the_fermi_level_per_eV_per_atom": 0.48, "mean_states_per_eV_per_atom_in_ranges_from_the_fermi_level": {"−1.5 to 0 eV": 0.41, "−0.3 to 0 eV": 0.49, "0 to 0.3 eV": 0.46, "0 to 1.5 eV": 0.42}, "shares_at_the_fermi_level_percent": {"Ga 4p": 50, "Sr 4d": 20, "Pd 4d": 14, "Ga 4s": 6, "Au 5d": 2, "the rest": 8}, "states_at_the_fermi_level_per_eV_per_atom_of_its_element": {"Sr 4d": 0.48, "Pd 4d": 0.22, "Au 5d": 0.12, "Ga 4s": 0.067, "Ga 4p": 0.59}}, "structure": {"cell": {"a": 4.49, "c": 10.077}, "sites": [["Sr", "2g", 0, 0.5, 0.2484], ["Pd", "1a", 0, 0, 0], ["Pd", "2g", 0, 0.5, 0.6234], ["Au", "1b", 0.5, 0.5, 0], ["Ga", "1c", 0.5, 0.5, 0.5], ["Ga", "1d", 0, 0, 0.5], ["Ga", "2g", 0, 0.5, 0.8741]], "relaxed_in": "r²SCAN", "starting_structure": "a calculated one from the Alexandria database"}, "ground_state": {"method": "r²SCAN", "program": "our DFT code", "energy_above_hull_meV_per_atom": 32, "magnetic_order": "none"}, "notes_on_the_results": {"notes": ["Within 1.5 eV of the Fermi level the density of states, per eV and atom and averaged over about 0.1 eV, is highest (0.51) at +0.40 eV. Within 1.5 eV of the Fermi level it is lowest (0.29) at −1.40 eV."]}, "run_times": {"this_property": ["Our DFT code, r²SCAN single point with density of states, 2 runs (10 atoms, 256 k-points, 1,575-point k-mesh for the density of states): 33 to 36 s each on 16 vCPUs (AMD EPYC).", "Of these, the runs added for the analysis of the shells (methods run: r²SCAN) used 9.6 vCPU-minutes.", "Of these, the runs added for the analysis of the Fermi level (methods run: r²SCAN) used 8.8 vCPU-minutes.", "A calculation may also rest on runs that weren't added for it."]}}